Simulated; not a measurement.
{"formula": "VPt", "space_group": "P4/mmm", "property": "orbital make-up of the electronic states", "method": {"name": "r²SCAN, with Löwdin's projections of the states", "program": "our DFT code", "known_error": "In our tests on 61 crystals, our DFT code and VASP agreed within 0.05 eV on a centre and 1 point on a share nine times in ten, but another choice of orbitals often changes a share by 10 to 60% of itself, and typically moves a centre by 0.1 eV, or by 0.3 for an early metal's d and 0.7 for a metal's p."}, "notes": ["Our DFT code projects the states on free atoms' orbitals, made orthogonal by Löwdin's method, and our own script averages over energy, so counts and shares are approximate.", "A shell's centre is the mean energy of the middle 80% of its filled states, over all its element's atoms, and its marks are the means around their 10% and 90% points. Its count includes its share of the bonds, so a formally empty shell has one too.", "Energies are from the Fermi level, and states are counted down to −12 eV, or −17 for V 3d. A shell may have gaps between its marks, so its centre is a mean and needn't be a level. Weight in a distant band can pull a mark far out, and the centre too.", "Densities of states are of both spins, and are converged to about 5%, except beside narrow peaks and in dips. Those at the Fermi level are averaged over about 0.1 eV, so beside a steep edge they take in its tail.", "The rest of the states lies in shells that aren't named, such as most elements' outer s, or in no orbital, as between the atoms. Most metals' empty p shells aren't projected on, so their neighbours' counts and shares take in part of that weight.", "These states are calculated without spin–orbit coupling, which would split Pt 5d.", "The remaining notes are on the crystal's structure and ground state.", "A real form can lie above another if it is made at high pressure or temperature. DFT can also misrank two forms, as r²SCAN puts rutile above anatase, and hcp Co above bcc.", "r²SCAN can give a metal moments that are too large, or that the real one lacks, and can choose the wrong order."], "caution": "The crystal's structure or ground state is in some doubt; see the notes after the results.", "structure": {"cell": {"a": 2.706, "c": 3.878}, "sites": [["V", "1a", 0, 0, 0], ["Pt", "1d", 0.5, 0.5, 0.5]], "relaxed_in": "r²SCAN", "starting_structure": "a measured one from the Crystallography Open Database"}, "values": {"filled_shells": {"V 3d": {"electrons_per_atom": 3.9, "centre_eV": -1.89, "lower_mark_eV": -5.4, "upper_mark_eV": -0.4}, "Pt 5d": {"electrons_per_atom": 8.8, "centre_eV": -4.38, "lower_mark_eV": -6.2, "upper_mark_eV": -2.1}}, "states_at_the_fermi_level_per_eV_per_atom": 0.64, "mean_states_per_eV_per_atom_in_ranges_from_the_fermi_level": {"−1.5 to 0 eV": 1.0, "−0.3 to 0 eV": 0.6, "0 to 0.3 eV": 0.99, "0 to 1.5 eV": 0.9}, "shares_at_the_fermi_level_percent": {"V 3d": 78, "Pt 5d": 15, "the rest": 7}, "states_at_the_fermi_level_per_eV_per_atom_of_its_element": {"V 3d": 1.01, "Pt 5d": 0.19}}, "ground_state": {"method": "r²SCAN", "program": "our DFT code", "energy_above_hull_meV_per_atom": 41, "magnetic_order": "antiferromagnetic"}, "notes_on_the_results": {"notes": ["Within 1.5 eV of the Fermi level the density of states, per eV and atom and averaged over about 0.1 eV, is highest (1.73) at the upper end of that range. Within 1.5 eV of the Fermi level it is lowest (0.55) at +0.65 eV.", "The remaining notes are on the crystal's structure and ground state.", "The crystal lies 41 meV per atom above another structure of this formula, one from the Materials Project in space group Pmma."]}, "run_times": {"this_property": ["Our DFT code, r²SCAN single point with density of states (4 atoms, 9×9×9 k-mesh, 17×17×17 k-mesh for the density of states, spin-polarised): 13 s on 4 vCPUs (AMD EPYC)."]}}